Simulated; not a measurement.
{"formula": "LaAl3", "space_group": "P6_3/mmc", "property": "relaxed structure and ground state", "method": {"name": "BLYP", "program": "dft", "in_general": "The crystal is relaxed with density functional theory in a plane-wave PAW code, using BLYP, a GGA functional, with spin. DFT starts from a learned potential's guess (PET-MAD or PET-OMat) where that lies near the starting structure, and from the starting structure too where the guess goes far. A few collinear magnetic orders are tried wherever a moment survives, and the relaxation keeps the starting symmetry unless such an order lowers it. All this is at 0 K, for perfectly ordered crystals, without zero-point energy, spin–orbit coupling, a Hubbard U or long-range dispersion forces."}, "values": {"volume_Å3_per_atom": 23.65, "density_g_per_cm3": 3.86, "formation_energy_eV_per_atom": -0.504, "band_gap_eV": 0.0, "magnetic_order": "none"}, "structure": {"cell": {"a": 6.851, "c": 4.655}, "sites": [["La", "2c", "1/3", "2/3", 0.25], ["Al", "6h", 0.8644, 0.7288, 0.25]], "relaxed_in": "BLYP", "starting_structure": "a calculated one from the Materials Project", "before_relaxation": {"space_group": "P6_3/mmc", "cell": {"a": 6.695, "c": 4.622}, "sites": [["La", "2c", "1/3", "2/3", 0.25], ["Al", "6h", 0.8645, 0.729, 0.25]]}}, "notes_on_the_results": {"notes": ["Relaxed LaAl₃: space group P6_3/mmc, 8 atoms in the primitive cell, 23.65 Å³ per atom, 3.86 g/cm³", "Neighbours: La has 12 Al (6 at 3.30 and 6 at 3.45 Å) [distorted anticuboctahedron]. Al has 6 Al (2 at 2.79 and 4 at 2.83 Å) and 4 La (2 at 3.30 and 2 at 3.45 Å).", "Formation energy: −0.504 eV per atom, from double hcp La (space group P6_3/mmc) and fcc Al (space group Fm-3m).", "Magnetism: no moments. No lower state came from starting with parallel or opposed spins.", "Band gap (BLYP): none, so it is a metal. The density of states at the Fermi level, averaged over about 0.1 eV, is 0.37 per eV per atom."]}, "run_times": {"this_calculation": ["BLYP single point, 8 runs: from 5 s (8 atoms, 80 k-points, spin-polarised) to 18 s (8 atoms, 200 k-points, spin-polarised, light settings) on 4 vCPUs, summing to 79 s.", "BLYP single point, 2 runs (16 atoms, 144 k-points, spin-polarised, light settings): 12 to 14 s each on 16 vCPUs (Intel Xeon).", "BLYP relaxation (8 atoms, 288 k-points, 5 steps): 16 s on 4 vCPUs (AMD EPYC).", "BLYP single point with band energies (8 atoms, 324 k-points, bands at 120 k-points): 26 s on 4 vCPUs (Intel Xeon).", "Together these used 15 vCPU-minutes."]}}